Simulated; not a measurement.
{"formula": "SnMoF5", "space_group": "C2/c", "property": "orbital make-up of the electronic states", "method": {"name": "r²SCAN+U (U = 2.7 eV on Mo), with Löwdin's projections of the states", "program": "our DFT code", "known_error": "In our tests on eleven compounds of Cr to Ni, VASP's U, which acts on other orbitals than our DFT code's, gave the d states 1 to 9 points more of the valence edge, in one made the lowest empty state another band's, and moved the d states' centre up by up to 0.4 eV and the anion's p down by up to 0.6 in the five where those were compared, while another choice of orbitals often changes a share by 10 to 60% of itself."}, "notes": ["Our DFT code projects the states on free atoms' orbitals, made orthogonal by Löwdin's method, and our own script averages over energy, so counts and shares are approximate.", "A shell's centre is the mean energy of the middle 80% of its filled states, over all its element's atoms, and its marks are the means around their 10% and 90% points. Its count includes its share of the bonds, so a formally empty shell has one too.", "What a shell has below the lowest energy that is counted, as in the 2s bands of N, O and F, is left out, so its count can be short.", "Energies are from the valence-band top, and states are counted down to −12 eV, or −17 for Sn 5s. A shell may have gaps between its marks, so its centre is a mean and needn't be a level. Weight in a distant band can pull a mark far out, and the centre too.", "The U lowers the filled states of the shell that it acts on and raises the empty ones, so these figures depend on its size.", "The shares of the highest filled and the lowest empty state are means over any states that are degenerate with them. Those within 0.3 eV can differ, since a flatter band nearby can outweigh that state.", "The rest of the states lies in shells that aren't named, such as most elements' outer s, or in no orbital, as between the atoms. Most metals' empty p shells aren't projected on, so their neighbours' counts and shares take in part of that weight.", "These states are calculated without spin–orbit coupling, which would split Sn 5p.", "The remaining notes are on the crystal's structure and ground state.", "The gap in r²SCAN+U may be too narrow, but a U on Mo or W can also open a gap in a crystal that is really a metal.", "r²SCAN+U can choose the wrong magnetic order, or give one to a crystal that really has none."], "caution": "The crystal's structure or ground state is in some doubt; see the notes after the results.", "structure": {"cell": {"a": 7.388, "b": 7.553, "c": 7.712, "beta": 98.44}, "sites": [["Sn", "4e", 0, 0.5402, 0.25], ["Mo", "4a", 0, 0, 0], ["F", "4e", 0, 0.1028, 0.25], ["F", "8f", 0.0974, 0.2369, 0.6168], ["F", "8f", 0.2702, 0.0703, 0.0103]], "relaxed_in": "r²SCAN+U (U = 2.7 eV on Mo)", "starting_structure": "a calculated one from the Alexandria database"}, "values": {"filled_shells": {"Sn 5s": {"electrons_per_atom": 1.8, "centre_eV": -3.44, "lower_mark_eV": -7.6, "upper_mark_eV": -0.7}, "Sn 5p": {"electrons_per_atom": 0.8, "centre_eV": -4.26, "lower_mark_eV": -6.1, "upper_mark_eV": -0.8}, "Mo 4d": {"electrons_per_atom": 3.8, "centre_eV": -2.54, "lower_mark_eV": -6.1, "upper_mark_eV": -0.2}, "F 2p": {"electrons_per_atom": 5.6, "centre_eV": -4.56, "lower_mark_eV": -6.3, "upper_mark_eV": -3.0}}, "shares_within_0.3_eV_of_the_valence_band_top_percent": {"Mo 4d": 53, "F 2p": 33, "Sn 5s": 10, "Sn 5p": 3, "the rest": 2}, "shares_within_0.3_eV_of_the_conduction_band_bottom_percent": {"Sn 5p": 55, "Mo 4d": 25, "F 2p": 5, "the rest": 14}, "shares_of_the_highest_filled_state_percent": {"Mo 4d": 43, "F 2p": 34, "Sn 5s": 17, "Sn 5p": 4, "the rest": 2}, "shares_of_the_lowest_empty_state_percent": {"Sn 5p": 62, "Mo 4d": 14, "F 2p": 3, "the rest": 21}}, "ground_state": {"method": "r²SCAN+U", "program": "our DFT code", "energy_above_hull_meV_per_atom": 23, "magnetic_order": "antiferromagnetic"}, "notes_on_the_results": {"notes": ["The remaining notes are on the crystal's structure and ground state.", "The crystal's relaxation moved far from the starting structure."]}, "run_times": {"this_property": ["Our DFT code, r²SCAN+U single point with density of states (14 atoms, 100 k-points, 968-point k-mesh for the density of states, spin-polarised): 89 s on 16 vCPUs (AMD EPYC)."]}}